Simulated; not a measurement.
{"series": "A molecule breaks one of a surface atom's bonds (the etchant: HCl; the proton's relay: none; the surface: Si(100)-(2×1), with one Cl on each dimer atom; the site: 1; the atom's end groups at first: Cl; the kind of bond: one to the solid; the earlier steps' gas: Cl₂)", "what_changes": "the number of earlier steps on that atom, and where an atom has unlike bonds the one that breaks", "about": "These values are gathered from the members' own records, and the series may have further members that aren't given here. A pair of members is compared in the methods that have both. The methods disagree on it if two put it in opposite orders, each by more than any stated margin, and it's otherwise too close to tell if one is within that margin. Signs are counted likewise. A percentage is null where the mean size is within the margin. Agreement between methods doesn't show that they're right.", "quantities": [{"quantity": "the barrier from the lowest earlier minimum on the surface to the saddle, in eV", "methods_and_checks": [{"for": ["0, (*Si)₂(*SiCl)SiCl, bond to *Si (a back bond)", "0, (*Si)₂(*SiCl)SiCl, bond to *SiCl (a dimer bond)", "1, (*Si)₂SiCl₂, bond to *Si (a back bond)"], "about": "Plane-wave PAW DFT on slabs in the DFT code, with no zero-point terms. A learned potential proposed the structures, r²SCAN+rVV10 converged them, and any other method is a single point on those. Where 17 saddles from the same search were set against experiments, mostly for small molecules on silicon and metals, r²SCAN+rVV10's energy from the gas was off by 0.38 eV on average (70% of their mean size), and too low in 16. Against seven measured activation energies of eliminations from silanes, halodisilanes and germanes in the gas, r²SCAN+rVV10 with zero-point terms was off by 0.18 eV on average (8%), and missed our mark on the changes between like reactions (0.28 eV off, or about 100% of their mean size). On those molecules ωB97M-V (7%) and CCSD(T) (5%) met our marks. The highest step of one atom's removal didn't predict the measured activation energies of eight whole etches of Si and SiO₂, and missed our mark. Three of those, all by halogens or their atoms, had a stage for which no path to a stable product was found, and the other five were off by 0.8 eV on average (about 80%). RPBE has no dispersion term, so can put a state that dispersion binds, as it does a large adsorbed molecule, far too high. The methods' agreement is therefore also counted without it. A value “on a cluster” is a hybrid's on the slab, corrected to the named method on a cluster that is cut from it, and so isn't independent of that hybrid's."}, {"for": ["2, (*Si)SiCl₃, bond to *Si (a back bond)"], "about": "Plane-wave PAW DFT on slabs in the DFT code, with no zero-point terms. A learned potential proposed the structures, r²SCAN+rVV10 converged them, and any other method is a single point on those. Where 17 saddles from the same search were set against experiments, mostly for small molecules on silicon and metals, r²SCAN+rVV10's energy from the gas was off by 0.38 eV on average (70% of their mean size), and too low in 16. Against seven measured activation energies of eliminations from silanes, halodisilanes and germanes in the gas, r²SCAN+rVV10 with zero-point terms was off by 0.18 eV on average (8%), and missed our mark on the changes between like reactions (0.28 eV off, or about 100% of their mean size). On those molecules ωB97M-V (7%) and CCSD(T) (5%) met our marks. The highest step of one atom's removal didn't predict the measured activation energies of eight whole etches of Si and SiO₂, and missed our mark. Three of those, all by halogens or their atoms, had a stage for which no path to a stable product was found, and the other five were off by 0.8 eV on average (about 80%). RPBE has no dispersion term, so can put a state that dispersion binds, as it does a large adsorbed molecule, far too high. The methods' agreement is therefore also counted without it."}], "members": [{"member": "0, (*Si)₂(*SiCl)SiCl, bond to *Si (a back bond)", "r²SCAN+rVV10": 1.65, "CCSD(T) on a cluster": 1.9, "HSE06-D3(BJ)": 1.71, "rev-vdW-DF2": 1.53, "RPBE": 2.2, "ωB97M-V": 1.81}, {"member": "0, (*Si)₂(*SiCl)SiCl, bond to *SiCl (a dimer bond)", "note": "Its own record lists a doubt.", "r²SCAN+rVV10": 1.67, "CCSD(T) on a cluster": 1.94, "HSE06-D3(BJ)": 1.83, "rev-vdW-DF2": 1.58, "RPBE": 2.27, "ωB97M-V": 1.89}, {"member": "1, (*Si)₂SiCl₂, bond to *Si (a back bond)", "note": "Its own record lists a doubt. Its layer is crowded, and the value includes that strain or its relief.", "r²SCAN+rVV10": 1.56, "CCSD(T) on a cluster": 1.93, "HSE06-D3(BJ)": 1.63, "rev-vdW-DF2": 1.49, "RPBE": 1.99, "ωB97M-V on a cluster": 1.85}, {"member": "2, (*Si)SiCl₃, bond to *Si (a back bond)", "note": "No path was found. Earlier steps left its group in a pit, and the value includes the relief of any strain there. Its layer is crowded, and the value includes that strain or its relief."}], "agreement": {"margin": 0.03, "all methods but CCSD(T) on a cluster and RPBE and ωB97M-V on a cluster": {"on_each_member's_sign": {"agree": 3, "disagree": 0}, "on_each_pair's_order": {"agree": 2, "disagree": 0, "too_close_to_tell": 1}}, "all methods": {"on_each_member's_sign": {"agree": 3, "disagree": 0}, "on_each_pair's_order": {"agree": 0, "disagree": 0, "too_close_to_tell": 3}}, "HSE06-D3(BJ) against r²SCAN+rVV10": {"on_each_member's_sign": {"agree": 3, "disagree": 0}, "on_each_pair's_order": {"agree": 2, "disagree": 0, "too_close_to_tell": 1}, "mean_difference": 0.0967, "mean_absolute_difference_as_percent_of_the_mean_size": 5.9, "mean_absolute_difference_in_changes_between_members_as_percent_of_their_mean_size": 90.9}, "rev-vdW-DF2 against r²SCAN+rVV10": {"on_each_member's_sign": {"agree": 3, "disagree": 0}, "on_each_pair's_order": {"agree": 2, "disagree": 0, "too_close_to_tell": 1}, "mean_difference": -0.0933, "mean_absolute_difference_as_percent_of_the_mean_size": 5.7, "mean_absolute_difference_in_changes_between_members_as_percent_of_their_mean_size": 45.5}, "ωB97M-V against r²SCAN+rVV10": {"on_each_member's_sign": {"agree": 2, "disagree": 0}, "on_each_pair's_order": {"agree": 0, "disagree": 0, "too_close_to_tell": 1}, "mean_difference": 0.19, "mean_absolute_difference_as_percent_of_the_mean_size": 11.4, "mean_absolute_difference_in_changes_between_members_as_percent_of_their_mean_size": null}, "CCSD(T) on a cluster against r²SCAN+rVV10": {"on_each_member's_sign": {"agree": 3, "disagree": 0}, "on_each_pair's_order": {"agree": 0, "disagree": 0, "too_close_to_tell": 3}, "mean_difference": 0.297, "mean_absolute_difference_as_percent_of_the_mean_size": 18.2, "mean_absolute_difference_in_changes_between_members_as_percent_of_their_mean_size": 109.1}, "RPBE against r²SCAN+rVV10": {"on_each_member's_sign": {"agree": 3, "disagree": 0}, "on_each_pair's_order": {"agree": 2, "disagree": 0, "too_close_to_tell": 1}, "mean_difference": 0.527, "mean_absolute_difference_as_percent_of_the_mean_size": 32.4, "mean_absolute_difference_in_changes_between_members_as_percent_of_their_mean_size": 154.5}}}, {"quantity": "the largest rise on the whole way from the reactants to the products, any desorption included, in eV", "methods_and_checks": [{"for": ["0, (*Si)₂(*SiCl)SiCl, bond to *Si (a back bond)", "0, (*Si)₂(*SiCl)SiCl, bond to *SiCl (a dimer bond)", "1, (*Si)₂SiCl₂, bond to *Si (a back bond)"], "about": "Plane-wave PAW DFT on slabs in the DFT code, with no zero-point terms. A learned potential proposed the structures, r²SCAN+rVV10 converged them, and any other method is a single point on those. Where 17 saddles from the same search were set against experiments, mostly for small molecules on silicon and metals, r²SCAN+rVV10's energy from the gas was off by 0.38 eV on average (70% of their mean size), and too low in 16. Against seven measured activation energies of eliminations from silanes, halodisilanes and germanes in the gas, r²SCAN+rVV10 with zero-point terms was off by 0.18 eV on average (8%), and missed our mark on the changes between like reactions (0.28 eV off, or about 100% of their mean size). On those molecules ωB97M-V (7%) and CCSD(T) (5%) met our marks. The highest step of one atom's removal didn't predict the measured activation energies of eight whole etches of Si and SiO₂, and missed our mark. Three of those, all by halogens or their atoms, had a stage for which no path to a stable product was found, and the other five were off by 0.8 eV on average (about 80%). RPBE has no dispersion term, so can put a state that dispersion binds, as it does a large adsorbed molecule, far too high. The methods' agreement is therefore also counted without it. A value “on a cluster” is a hybrid's on the slab, corrected to the named method on a cluster that is cut from it, and so isn't independent of that hybrid's."}, {"for": ["2, (*Si)SiCl₃, bond to *Si (a back bond)"], "about": "Plane-wave PAW DFT on slabs in the DFT code, with no zero-point terms. A learned potential proposed the structures, r²SCAN+rVV10 converged them, and any other method is a single point on those. Where 17 saddles from the same search were set against experiments, mostly for small molecules on silicon and metals, r²SCAN+rVV10's energy from the gas was off by 0.38 eV on average (70% of their mean size), and too low in 16. Against seven measured activation energies of eliminations from silanes, halodisilanes and germanes in the gas, r²SCAN+rVV10 with zero-point terms was off by 0.18 eV on average (8%), and missed our mark on the changes between like reactions (0.28 eV off, or about 100% of their mean size). On those molecules ωB97M-V (7%) and CCSD(T) (5%) met our marks. The highest step of one atom's removal didn't predict the measured activation energies of eight whole etches of Si and SiO₂, and missed our mark. Three of those, all by halogens or their atoms, had a stage for which no path to a stable product was found, and the other five were off by 0.8 eV on average (about 80%). RPBE has no dispersion term, so can put a state that dispersion binds, as it does a large adsorbed molecule, far too high. The methods' agreement is therefore also counted without it."}], "members": [{"member": "0, (*Si)₂(*SiCl)SiCl, bond to *Si (a back bond)", "r²SCAN+rVV10": 1.65, "CCSD(T) on a cluster": 1.9, "HSE06-D3(BJ)": 1.71, "rev-vdW-DF2": 1.53, "RPBE": 2.28, "ωB97M-V": 1.81}, {"member": "0, (*Si)₂(*SiCl)SiCl, bond to *SiCl (a dimer bond)", "note": "Its own record lists a doubt.", "r²SCAN+rVV10": 1.67, "CCSD(T) on a cluster": 1.94, "HSE06-D3(BJ)": 1.83, "rev-vdW-DF2": 1.58, "RPBE": 2.32, "ωB97M-V": 1.89}, {"member": "1, (*Si)₂SiCl₂, bond to *Si (a back bond)", "note": "Its own record lists a doubt. Its layer is crowded, and the value includes that strain or its relief.", "r²SCAN+rVV10": 1.56, "CCSD(T) on a cluster": 1.93, "HSE06-D3(BJ)": 1.63, "rev-vdW-DF2": 1.49, "RPBE": 2.07, "ωB97M-V on a cluster": 1.85}, {"member": "2, (*Si)SiCl₃, bond to *Si (a back bond)", "note": "No path was found. Earlier steps left its group in a pit, and the value includes the relief of any strain there. Its layer is crowded, and the value includes that strain or its relief."}], "agreement": {"margin": 0.03, "all methods but CCSD(T) on a cluster and RPBE and ωB97M-V on a cluster": {"on_each_member's_sign": {"agree": 3, "disagree": 0}, "on_each_pair's_order": {"agree": 2, "disagree": 0, "too_close_to_tell": 1}}, "all methods": {"on_each_member's_sign": {"agree": 3, "disagree": 0}, "on_each_pair's_order": {"agree": 0, "disagree": 0, "too_close_to_tell": 3}}, "HSE06-D3(BJ) against r²SCAN+rVV10": {"on_each_member's_sign": {"agree": 3, "disagree": 0}, "on_each_pair's_order": {"agree": 2, "disagree": 0, "too_close_to_tell": 1}, "mean_difference": 0.0967, "mean_absolute_difference_as_percent_of_the_mean_size": 5.9, "mean_absolute_difference_in_changes_between_members_as_percent_of_their_mean_size": 90.9}, "rev-vdW-DF2 against r²SCAN+rVV10": {"on_each_member's_sign": {"agree": 3, "disagree": 0}, "on_each_pair's_order": {"agree": 2, "disagree": 0, "too_close_to_tell": 1}, "mean_difference": -0.0933, "mean_absolute_difference_as_percent_of_the_mean_size": 5.7, "mean_absolute_difference_in_changes_between_members_as_percent_of_their_mean_size": 45.5}, "ωB97M-V against r²SCAN+rVV10": {"on_each_member's_sign": {"agree": 2, "disagree": 0}, "on_each_pair's_order": {"agree": 0, "disagree": 0, "too_close_to_tell": 1}, "mean_difference": 0.19, "mean_absolute_difference_as_percent_of_the_mean_size": 11.4, "mean_absolute_difference_in_changes_between_members_as_percent_of_their_mean_size": null}, "CCSD(T) on a cluster against r²SCAN+rVV10": {"on_each_member's_sign": {"agree": 3, "disagree": 0}, "on_each_pair's_order": {"agree": 0, "disagree": 0, "too_close_to_tell": 3}, "mean_difference": 0.297, "mean_absolute_difference_as_percent_of_the_mean_size": 18.2, "mean_absolute_difference_in_changes_between_members_as_percent_of_their_mean_size": 109.1}, "RPBE against r²SCAN+rVV10": {"on_each_member's_sign": {"agree": 3, "disagree": 0}, "on_each_pair's_order": {"agree": 2, "disagree": 0, "too_close_to_tell": 1}, "mean_difference": 0.597, "mean_absolute_difference_as_percent_of_the_mean_size": 36.7, "mean_absolute_difference_in_changes_between_members_as_percent_of_their_mean_size": 127.3}}}, {"quantity": "the saddle's energy from the gas, in eV", "methods_and_checks": [{"for": ["0, (*Si)₂(*SiCl)SiCl, bond to *Si (a back bond)", "0, (*Si)₂(*SiCl)SiCl, bond to *SiCl (a dimer bond)", "1, (*Si)₂SiCl₂, bond to *Si (a back bond)"], "about": "Plane-wave PAW DFT on slabs in the DFT code, with no zero-point terms. A learned potential proposed the structures, r²SCAN+rVV10 converged them, and any other method is a single point on those. Where 17 saddles from the same search were set against experiments, mostly for small molecules on silicon and metals, r²SCAN+rVV10's energy from the gas was off by 0.38 eV on average (70% of their mean size), and too low in 16. Against seven measured activation energies of eliminations from silanes, halodisilanes and germanes in the gas, r²SCAN+rVV10 with zero-point terms was off by 0.18 eV on average (8%), and missed our mark on the changes between like reactions (0.28 eV off, or about 100% of their mean size). On those molecules ωB97M-V (7%) and CCSD(T) (5%) met our marks. The highest step of one atom's removal didn't predict the measured activation energies of eight whole etches of Si and SiO₂, and missed our mark. Three of those, all by halogens or their atoms, had a stage for which no path to a stable product was found, and the other five were off by 0.8 eV on average (about 80%). RPBE has no dispersion term, so can put a state that dispersion binds, as it does a large adsorbed molecule, far too high. The methods' agreement is therefore also counted without it. A value “on a cluster” is a hybrid's on the slab, corrected to the named method on a cluster that is cut from it, and so isn't independent of that hybrid's."}, {"for": ["2, (*Si)SiCl₃, bond to *Si (a back bond)"], "about": "Plane-wave PAW DFT on slabs in the DFT code, with no zero-point terms. A learned potential proposed the structures, r²SCAN+rVV10 converged them, and any other method is a single point on those. Where 17 saddles from the same search were set against experiments, mostly for small molecules on silicon and metals, r²SCAN+rVV10's energy from the gas was off by 0.38 eV on average (70% of their mean size), and too low in 16. Against seven measured activation energies of eliminations from silanes, halodisilanes and germanes in the gas, r²SCAN+rVV10 with zero-point terms was off by 0.18 eV on average (8%), and missed our mark on the changes between like reactions (0.28 eV off, or about 100% of their mean size). On those molecules ωB97M-V (7%) and CCSD(T) (5%) met our marks. The highest step of one atom's removal didn't predict the measured activation energies of eight whole etches of Si and SiO₂, and missed our mark. Three of those, all by halogens or their atoms, had a stage for which no path to a stable product was found, and the other five were off by 0.8 eV on average (about 80%). RPBE has no dispersion term, so can put a state that dispersion binds, as it does a large adsorbed molecule, far too high. The methods' agreement is therefore also counted without it."}], "members": [{"member": "0, (*Si)₂(*SiCl)SiCl, bond to *Si (a back bond)", "r²SCAN+rVV10": 1.49, "CCSD(T) on a cluster": 1.74, "HSE06-D3(BJ)": 1.54, "rev-vdW-DF2": 1.39, "RPBE": 2.28, "ωB97M-V": 1.66}, {"member": "0, (*Si)₂(*SiCl)SiCl, bond to *SiCl (a dimer bond)", "note": "Its own record lists a doubt.", "r²SCAN+rVV10": 1.51, "CCSD(T) on a cluster": 1.79, "HSE06-D3(BJ)": 1.66, "rev-vdW-DF2": 1.44, "RPBE": 2.32, "ωB97M-V": 1.74}, {"member": "1, (*Si)₂SiCl₂, bond to *Si (a back bond)", "note": "Its own record lists a doubt. Its layer is crowded, and the value includes that strain or its relief.", "r²SCAN+rVV10": 1.38, "CCSD(T) on a cluster": 1.76, "HSE06-D3(BJ)": 1.45, "rev-vdW-DF2": 1.33, "RPBE": 2.07, "ωB97M-V on a cluster": 1.68}, {"member": "2, (*Si)SiCl₃, bond to *Si (a back bond)", "note": "No path was found. Earlier steps left its group in a pit, and the value includes the relief of any strain there. Its layer is crowded, and the value includes that strain or its relief."}], "agreement": {"margin": 0.03, "all methods but CCSD(T) on a cluster and RPBE and ωB97M-V on a cluster": {"on_each_member's_sign": {"agree": 3, "disagree": 0}, "on_each_pair's_order": {"agree": 2, "disagree": 0, "too_close_to_tell": 1}}, "all methods": {"on_each_member's_sign": {"agree": 3, "disagree": 0}, "on_each_pair's_order": {"agree": 0, "disagree": 0, "too_close_to_tell": 3}}, "HSE06-D3(BJ) against r²SCAN+rVV10": {"on_each_member's_sign": {"agree": 3, "disagree": 0}, "on_each_pair's_order": {"agree": 2, "disagree": 0, "too_close_to_tell": 1}, "mean_difference": 0.09, "mean_absolute_difference_as_percent_of_the_mean_size": 6.2, "mean_absolute_difference_in_changes_between_members_as_percent_of_their_mean_size": 76.9}, "rev-vdW-DF2 against r²SCAN+rVV10": {"on_each_member's_sign": {"agree": 3, "disagree": 0}, "on_each_pair's_order": {"agree": 2, "disagree": 0, "too_close_to_tell": 1}, "mean_difference": -0.0733, "mean_absolute_difference_as_percent_of_the_mean_size": 5.0, "mean_absolute_difference_in_changes_between_members_as_percent_of_their_mean_size": 38.5}, "ωB97M-V against r²SCAN+rVV10": {"on_each_member's_sign": {"agree": 2, "disagree": 0}, "on_each_pair's_order": {"agree": 0, "disagree": 0, "too_close_to_tell": 1}, "mean_difference": 0.2, "mean_absolute_difference_as_percent_of_the_mean_size": 13.3, "mean_absolute_difference_in_changes_between_members_as_percent_of_their_mean_size": null}, "CCSD(T) on a cluster against r²SCAN+rVV10": {"on_each_member's_sign": {"agree": 3, "disagree": 0}, "on_each_pair's_order": {"agree": 0, "disagree": 0, "too_close_to_tell": 3}, "mean_difference": 0.303, "mean_absolute_difference_as_percent_of_the_mean_size": 20.8, "mean_absolute_difference_in_changes_between_members_as_percent_of_their_mean_size": 100.0}, "RPBE against r²SCAN+rVV10": {"on_each_member's_sign": {"agree": 3, "disagree": 0}, "on_each_pair's_order": {"agree": 2, "disagree": 0, "too_close_to_tell": 1}, "mean_difference": 0.763, "mean_absolute_difference_as_percent_of_the_mean_size": 52.3, "mean_absolute_difference_in_changes_between_members_as_percent_of_their_mean_size": 92.3}}}, {"quantity": "the adsorption energy, in eV", "methods_and_checks": [{"for": ["0, (*Si)₂(*SiCl)SiCl, bond to *Si (a back bond)", "0, (*Si)₂(*SiCl)SiCl, bond to *SiCl (a dimer bond)", "1, (*Si)₂SiCl₂, bond to *Si (a back bond)"], "about": "Plane-wave PAW DFT on slabs in the DFT code, with no zero-point terms. A learned potential proposed the structures, r²SCAN+rVV10 converged them, and any other method is a single point on those. Where 17 saddles from the same search were set against experiments, mostly for small molecules on silicon and metals, r²SCAN+rVV10's energy from the gas was off by 0.38 eV on average (70% of their mean size), and too low in 16. Against seven measured activation energies of eliminations from silanes, halodisilanes and germanes in the gas, r²SCAN+rVV10 with zero-point terms was off by 0.18 eV on average (8%), and missed our mark on the changes between like reactions (0.28 eV off, or about 100% of their mean size). On those molecules ωB97M-V (7%) and CCSD(T) (5%) met our marks. The highest step of one atom's removal didn't predict the measured activation energies of eight whole etches of Si and SiO₂, and missed our mark. Three of those, all by halogens or their atoms, had a stage for which no path to a stable product was found, and the other five were off by 0.8 eV on average (about 80%). RPBE has no dispersion term, so can put a state that dispersion binds, as it does a large adsorbed molecule, far too high. The methods' agreement is therefore also counted without it. A value “on a cluster” is a hybrid's on the slab, corrected to the named method on a cluster that is cut from it, and so isn't independent of that hybrid's."}, {"for": ["2, (*Si)SiCl₃, bond to *Si (a back bond)"], "about": "Plane-wave PAW DFT on slabs in the DFT code, with no zero-point terms. A learned potential proposed the structures, r²SCAN+rVV10 converged them, and any other method is a single point on those. Where 17 saddles from the same search were set against experiments, mostly for small molecules on silicon and metals, r²SCAN+rVV10's energy from the gas was off by 0.38 eV on average (70% of their mean size), and too low in 16. Against seven measured activation energies of eliminations from silanes, halodisilanes and germanes in the gas, r²SCAN+rVV10 with zero-point terms was off by 0.18 eV on average (8%), and missed our mark on the changes between like reactions (0.28 eV off, or about 100% of their mean size). On those molecules ωB97M-V (7%) and CCSD(T) (5%) met our marks. The highest step of one atom's removal didn't predict the measured activation energies of eight whole etches of Si and SiO₂, and missed our mark. Three of those, all by halogens or their atoms, had a stage for which no path to a stable product was found, and the other five were off by 0.8 eV on average (about 80%). RPBE has no dispersion term, so can put a state that dispersion binds, as it does a large adsorbed molecule, far too high. The methods' agreement is therefore also counted without it."}], "members": [{"member": "0, (*Si)₂(*SiCl)SiCl, bond to *Si (a back bond)", "r²SCAN+rVV10": -0.16, "CCSD(T) on a cluster": -0.15, "HSE06-D3(BJ)": -0.16, "rev-vdW-DF2": -0.14, "RPBE": 0.07, "ωB97M-V": -0.16}, {"member": "0, (*Si)₂(*SiCl)SiCl, bond to *SiCl (a dimer bond)", "note": "Its own record lists a doubt.", "r²SCAN+rVV10": -0.15, "CCSD(T) on a cluster": -0.15, "HSE06-D3(BJ)": -0.17, "rev-vdW-DF2": -0.14, "RPBE": 0.04, "ωB97M-V": -0.15}, {"member": "1, (*Si)₂SiCl₂, bond to *Si (a back bond)", "note": "Its own record lists a doubt. Its layer is crowded, and the value includes that strain or its relief.", "r²SCAN+rVV10": -0.18, "CCSD(T) on a cluster": -0.17, "HSE06-D3(BJ)": -0.19, "rev-vdW-DF2": -0.16, "RPBE": 0.08, "ωB97M-V on a cluster": -0.17}, {"member": "2, (*Si)SiCl₃, bond to *Si (a back bond)", "note": "Its own record lists a doubt. Earlier steps left its group in a pit, and the value includes the relief of any strain there. Its layer is crowded, and the value includes that strain or its relief.", "r²SCAN+rVV10": -0.21, "HSE06-D3(BJ)": -0.22, "rev-vdW-DF2": -0.19, "RPBE": 0.05, "ωB97M-V": -0.2}], "agreement": {"margin": 0.03, "all methods but CCSD(T) on a cluster and RPBE and ωB97M-V on a cluster": {"on_each_member's_sign": {"agree": 4, "disagree": 0}, "on_each_pair's_order": {"agree": 2, "disagree": 0, "too_close_to_tell": 4}}, "all methods": {"on_each_member's_sign": {"agree": 0, "disagree": 4}, "on_each_pair's_order": {"agree": 0, "disagree": 0, "too_close_to_tell": 6}}, "HSE06-D3(BJ) against r²SCAN+rVV10": {"on_each_member's_sign": {"agree": 4, "disagree": 0}, "on_each_pair's_order": {"agree": 2, "disagree": 0, "too_close_to_tell": 4}, "mean_difference": -0.01, "mean_absolute_difference_as_percent_of_the_mean_size": 5.7, "mean_absolute_difference_in_changes_between_members_as_percent_of_their_mean_size": 30.0}, "rev-vdW-DF2 against r²SCAN+rVV10": {"on_each_member's_sign": {"agree": 4, "disagree": 0}, "on_each_pair's_order": {"agree": 2, "disagree": 0, "too_close_to_tell": 4}, "mean_difference": 0.0175, "mean_absolute_difference_as_percent_of_the_mean_size": 10.0, "mean_absolute_difference_in_changes_between_members_as_percent_of_their_mean_size": 15.0}, "ωB97M-V against r²SCAN+rVV10": {"on_each_member's_sign": {"agree": 3, "disagree": 0}, "on_each_pair's_order": {"agree": 2, "disagree": 0, "too_close_to_tell": 1}, "mean_difference": 0.00333, "mean_absolute_difference_as_percent_of_the_mean_size": 1.9, "mean_absolute_difference_in_changes_between_members_as_percent_of_their_mean_size": 16.7}, "RPBE against r²SCAN+rVV10": {"on_each_member's_sign": {"agree": 0, "disagree": 4}, "on_each_pair's_order": {"agree": 0, "disagree": 0, "too_close_to_tell": 6}, "mean_difference": 0.235, "mean_absolute_difference_as_percent_of_the_mean_size": 134.3, "mean_absolute_difference_in_changes_between_members_as_percent_of_their_mean_size": 120.0}, "CCSD(T) on a cluster against r²SCAN+rVV10": {"on_each_member's_sign": {"agree": 3, "disagree": 0}, "on_each_pair's_order": {"agree": 0, "disagree": 0, "too_close_to_tell": 3}, "mean_difference": 0.00667, "mean_absolute_difference_as_percent_of_the_mean_size": 4.1, "mean_absolute_difference_in_changes_between_members_as_percent_of_their_mean_size": null}}}, {"quantity": "the reaction energy, in eV", "methods_and_checks": [{"for": ["0, (*Si)₂(*SiCl)SiCl, bond to *Si (a back bond)", "0, (*Si)₂(*SiCl)SiCl, bond to *SiCl (a dimer bond)", "1, (*Si)₂SiCl₂, bond to *Si (a back bond)"], "about": "Plane-wave PAW DFT on slabs in the DFT code, with no zero-point terms. A learned potential proposed the structures, r²SCAN+rVV10 converged them, and any other method is a single point on those. Where 17 saddles from the same search were set against experiments, mostly for small molecules on silicon and metals, r²SCAN+rVV10's energy from the gas was off by 0.38 eV on average (70% of their mean size), and too low in 16. Against seven measured activation energies of eliminations from silanes, halodisilanes and germanes in the gas, r²SCAN+rVV10 with zero-point terms was off by 0.18 eV on average (8%), and missed our mark on the changes between like reactions (0.28 eV off, or about 100% of their mean size). On those molecules ωB97M-V (7%) and CCSD(T) (5%) met our marks. The highest step of one atom's removal didn't predict the measured activation energies of eight whole etches of Si and SiO₂, and missed our mark. Three of those, all by halogens or their atoms, had a stage for which no path to a stable product was found, and the other five were off by 0.8 eV on average (about 80%). RPBE has no dispersion term, so can put a state that dispersion binds, as it does a large adsorbed molecule, far too high. The methods' agreement is therefore also counted without it. A value “on a cluster” is a hybrid's on the slab, corrected to the named method on a cluster that is cut from it, and so isn't independent of that hybrid's."}, {"for": ["2, (*Si)SiCl₃, bond to *Si (a back bond)"], "about": "Plane-wave PAW DFT on slabs in the DFT code, with no zero-point terms. A learned potential proposed the structures, r²SCAN+rVV10 converged them, and any other method is a single point on those. Where 17 saddles from the same search were set against experiments, mostly for small molecules on silicon and metals, r²SCAN+rVV10's energy from the gas was off by 0.38 eV on average (70% of their mean size), and too low in 16. Against seven measured activation energies of eliminations from silanes, halodisilanes and germanes in the gas, r²SCAN+rVV10 with zero-point terms was off by 0.18 eV on average (8%), and missed our mark on the changes between like reactions (0.28 eV off, or about 100% of their mean size). On those molecules ωB97M-V (7%) and CCSD(T) (5%) met our marks. The highest step of one atom's removal didn't predict the measured activation energies of eight whole etches of Si and SiO₂, and missed our mark. Three of those, all by halogens or their atoms, had a stage for which no path to a stable product was found, and the other five were off by 0.8 eV on average (about 80%). RPBE has no dispersion term, so can put a state that dispersion binds, as it does a large adsorbed molecule, far too high. The methods' agreement is therefore also counted without it."}], "members": [{"member": "0, (*Si)₂(*SiCl)SiCl, bond to *Si (a back bond)", "r²SCAN+rVV10": 0.13, "CCSD(T) on a cluster": 0.15, "HSE06-D3(BJ)": 0.21, "rev-vdW-DF2": 0.17, "RPBE": 0.96, "ωB97M-V": 0.03}, {"member": "0, (*Si)₂(*SiCl)SiCl, bond to *SiCl (a dimer bond)", "note": "Its own record lists a doubt. It's to the lowest product found. The path's own is -0.10 eV in r²SCAN+rVV10. ", "r²SCAN+rVV10": -0.37, "CCSD(T) on a cluster": -0.43, "HSE06-D3(BJ)": -0.35, "rev-vdW-DF2": -0.28, "RPBE": 0.66, "ωB97M-V": -0.53}, {"member": "1, (*Si)₂SiCl₂, bond to *Si (a back bond)", "note": "Its own record lists a doubt. Its layer is crowded, and the value includes that strain or its relief.", "r²SCAN+rVV10": -1.19, "CCSD(T) on a cluster": -1.15, "HSE06-D3(BJ)": -1.1, "rev-vdW-DF2": -1.0, "RPBE": -0.37, "ωB97M-V on a cluster": -1.25}, {"member": "2, (*Si)SiCl₃, bond to *Si (a back bond)", "note": "Its own record lists a doubt. Earlier steps left its group in a pit, and the value includes the relief of any strain there. Its layer is crowded, and the value includes that strain or its relief.", "r²SCAN+rVV10": -2.99, "HSE06-D3(BJ)": -2.68, "rev-vdW-DF2": -2.74, "RPBE": -4.33, "ωB97M-V": -2.77}], "agreement": {"margin": 0.03, "all methods but CCSD(T) on a cluster and RPBE and ωB97M-V on a cluster": {"on_each_member's_sign": {"agree": 3, "disagree": 0, "too_close_to_tell": 1}, "on_each_pair's_order": {"agree": 6, "disagree": 0}}, "all methods": {"on_each_member's_sign": {"agree": 2, "disagree": 1, "too_close_to_tell": 1}, "on_each_pair's_order": {"agree": 6, "disagree": 0}}, "HSE06-D3(BJ) against r²SCAN+rVV10": {"on_each_member's_sign": {"agree": 4, "disagree": 0}, "on_each_pair's_order": {"agree": 6, "disagree": 0}, "mean_difference": 0.125, "mean_absolute_difference_as_percent_of_the_mean_size": 10.7, "mean_absolute_difference_in_changes_between_members_as_percent_of_their_mean_size": 8.6}, "rev-vdW-DF2 against r²SCAN+rVV10": {"on_each_member's_sign": {"agree": 4, "disagree": 0}, "on_each_pair's_order": {"agree": 6, "disagree": 0}, "mean_difference": 0.142, "mean_absolute_difference_as_percent_of_the_mean_size": 12.2, "mean_absolute_difference_in_changes_between_members_as_percent_of_their_mean_size": 7.2}, "ωB97M-V against r²SCAN+rVV10": {"on_each_member's_sign": {"agree": 2, "disagree": 0, "too_close_to_tell": 1}, "on_each_pair's_order": {"agree": 3, "disagree": 0}, "mean_difference": -0.0133, "mean_absolute_difference_as_percent_of_the_mean_size": 13.8, "mean_absolute_difference_in_changes_between_members_as_percent_of_their_mean_size": 12.2}, "RPBE against r²SCAN+rVV10": {"on_each_member's_sign": {"agree": 3, "disagree": 1}, "on_each_pair's_order": {"agree": 6, "disagree": 0}, "mean_difference": 0.335, "mean_absolute_difference_as_percent_of_the_mean_size": 85.9, "mean_absolute_difference_in_changes_between_members_as_percent_of_their_mean_size": 69.9}, "CCSD(T) on a cluster against r²SCAN+rVV10": {"on_each_member's_sign": {"agree": 3, "disagree": 0}, "on_each_pair's_order": {"agree": 3, "disagree": 0}, "mean_difference": 0.0, "mean_absolute_difference_as_percent_of_the_mean_size": 7.1, "mean_absolute_difference_in_changes_between_members_as_percent_of_their_mean_size": 7.6}}}]}